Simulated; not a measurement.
{"formula": "C28H28N2Ni2O14", "space_group": "P-1", "property": "band gap", "method": {"name": "HSE06, without phonons or spin–orbit coupling", "program": "dft", "known_error": "In our tests on 44 magnetic insulators of 3d metals, HSE06 missed the measured gap, mostly an edge of absorption, by 0.7 eV on average, and was usually too wide."}, "notes": ["Excitations within a partly filled d shell can absorb light far below this gap.", "Coordinates of k are in the reciprocal axes of the conventional cell.", "The remaining notes are on the crystal's structure and ground state.", "r²SCAN+rVV10 can choose the wrong magnetic order, or give one to a crystal that really has none."], "caution": "The crystal's structure or ground state is in some doubt; see the notes after the results.", "structure": {"cell": {"a": 6.534, "b": 9.679, "c": 11.561, "alpha": 96.58, "beta": 109.01, "gamma": 100.47}, "sites": [["N", "2i", 0.0521, 0.3436, 0.1648], ["H", "2i", 0.0887, 0.8186, 0.4707], ["H", "2i", 0.1631, 0.1693, 0.6452], ["H", "2i", 0.1065, 0.0223, 0.4001], ["H", "2i", 0.2555, 0.5107, 1.0028], ["H", "2i", 0.2761, 0.5011, 0.4461], ["H", "2i", 0.317, 0.3933, 0.9158], ["H", "2i", 0.3029, 0.7862, 0.6592], ["H", "2i", 0.2741, 0.7227, 0.8506], ["H", "2i", 0.3123, 0.0222, 0.7752], ["H", "2i", 0.3226, 0.9674, -0.0393], ["H", "2i", 0.3527, 0.1587, 0.0528], ["H", "2i", 0.3775, 0.3911, 0.172], ["H", "2i", 0.4672, 0.5856, 0.4082], ["H", "2i", 0.3966, 0.2314, 0.4272], ["Ni", "2i", 0.0576, 0.547, 0.227], ["C", "2i", 0.0117, 0.0712, 0.0352], ["C", "2i", 0.0371, 0.2316, 0.6202], ["C", "2i", 0.1387, 0.7563, 0.8715], ["C", "2i", 0.1501, 0.3787, 0.6095], ["C", "2i", 0.1642, 0.8919, 0.9343], ["C", "2i", 0.2096, 0.1763, 0.0744], ["C", "2i", 0.2243, 0.3086, 0.1398], ["C", "2i", 0.2325, 0.8783, 0.2991], ["C", "2i", 0.2354, 0.011, 0.3625], ["C", "2i", 0.4319, 0.88, 0.67], ["C", "2i", 0.4378, 0.0107, 0.7349], ["C", "2i", 0.396, 0.8657, 0.2461], ["C", "2i", 0.4096, 0.735, 0.1669], ["C", "2i", 0.4011, 0.1307, 0.378], ["O", "2i", 0.0682, 0.7612, 0.2883], ["O", "2i", 0.1395, 0.4902, 0.6717], ["O", "2i", 0.234, 0.4684, 0.9172], ["O", "2i", 0.2501, 0.3735, 0.5334], ["O", "2i", 0.3082, 0.5711, 0.3949], ["O", "2i", 0.2613, 0.6183, 0.1401], ["O", "2i", 0.4334, 0.2531, 0.8731]], "relaxed_in": "r²SCAN+rVV10", "starting_structure": "a measured one from the Crystallography Open Database"}, "values": {"band_gap_eV": 3.61, "gap_type": "direct", "valence_top_at": "zone-boundary point k = (0.5, 0, −0.5)", "conduction_bottom_at": "zone-boundary point k = (0.5, 0, −0.5)", "least_direct_gap_eV": 3.61}, "ground_state": {"method": "r²SCAN+rVV10", "program": "dft", "energy_above_hull_meV_per_atom": 176, "band_gap_eV": 2.43, "magnetic_order": "antiferromagnetic", "kind_of_order_is_decided_in_this_method": false}, "notes_on_the_results": {"notes": ["The valence bands are as high at the zone-boundary point k = (0.5, −0.5, 0), to within 0.01 eV.", "The conduction bands are as low at Γ, to within 0.01 eV.", "The remaining notes are on the crystal's structure and ground state.", "The crystal's relaxation moved far from the starting structure.", "The magnetic order is undecided, since the lowest states are too close to rank with confidence.", "The gap depends on the order: in r²SCAN+rVV10 and on the same k-points, another state, with a net moment of 2.0 μB per formula unit, has a gap that is 0.06 eV narrower."]}, "run_times": {"this_property": ["HSE06 single point with band energies (74 atoms, 12 k-points, bands at 6 k-points, spin-polarised): 2.6 min on 32 vCPUs (Intel Xeon)."]}}